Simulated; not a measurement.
{"formula": "ZrSnO4", "space_group": "I-4m2", "property": "spin–orbit splittings at the band edges", "method": {"name": "r²SCAN with spin–orbit coupling", "program": "dft", "known_error": "In our tests on 11 semiconductors with no atom heavier than tellurium, r²SCAN's split-off energies were typically 5% under the measured ones (in Carrier and Wei, arXiv:cond-mat/0403409), while its gaps are usually too narrow, and its spin splittings have had only one test against measurement (Sakano et al., arXiv:1205.3005)."}, "notes": ["The bands, and so the gap, were made self-consistent with spin–orbit coupling, with no atom moved.", "Coordinates of k are in the reciprocal axes of the conventional cell.", "The remaining notes are on the crystal's structure and ground state.", "The gap in r²SCAN is typically 20 to 30% too narrow, by our tests."], "caution": "The crystal's structure or ground state is in some doubt; see the notes after the results.", "structure": {"cell": {"a": 3.969, "c": 10.718}, "sites": [["Zr", "2a", 0, 0, 0], ["Sn", "2c", 0, 0.5, 0.25], ["O", "4e", 0, 0, 0.2027], ["O", "4f", 0, 0.5, 0.0541]], "relaxed_in": "r²SCAN", "starting_structure": "a calculated one from the Alexandria database"}, "values": {"r²SCAN_gap_without_the_coupling_eV": 3.92, "r²SCAN_gap_with_the_coupling_eV": 3.92, "valence_top_at": "zone-boundary point k = (0.5, 0.5, 0.5)", "conduction_bottom_at": "Γ", "valence_spin_splitting_meV": 9, "conduction_spin_splitting_meV": 0, "conduction_spin_splitting_coefficient_α_eV_Å": "under 0.05"}, "ground_state": {"method": "r²SCAN", "program": "dft", "energy_above_hull_meV_per_atom": 86, "magnetic_order": "none"}, "notes_on_the_results": {"notes": ["Without the coupling, neither edge is a threefold level that lies clear of the other bands, so no split-off energy is given.", "Spins at the valence edge: the band's two branches lie 9.3 meV apart. The edge is a valley away from the k-points at which time reversal makes them meet, so it has no linear coefficient.", "Spins at the conduction edge: the band's two branches lie within 1 meV of each other. Near Γ they have no splitting that is linear in k, or one with a coefficient under 0.05 eV Å.", "The remaining notes are on the crystal's structure and ground state.", "Another structure of this formula, one from Alexandria in space group Cmmm, lies 44 meV per atom below the crystal."]}, "run_times": {"this_property": ["r²SCAN+SOC single point with band energies (6 atoms, 128 k-points, with a search for the band edges over many further k-points): 9 s on 16 vCPUs (AMD EPYC)."]}}